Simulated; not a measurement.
{"formula": "RbLaSiS4", "space_group": "Pnma", "property": "orbital make-up of the electronic states", "method": {"name": "r²SCAN+rVV10, with Löwdin's projections of the states", "program": "our DFT code", "known_error": "In our tests on 61 crystals, our DFT code and VASP agreed within 0.05 eV on a centre and 1 point on a share nine times in ten, but another choice of orbitals often changes a share by 10 to 60% of itself, and typically moves a centre by 0.1 eV, or by 0.3 for an early metal's d and 0.7 for a metal's p."}, "notes": ["Our DFT code projects the states on free atoms' orbitals, made orthogonal by Löwdin's method, and our own script averages over energy, so counts and shares are approximate.", "A shell's centre is the mean energy of the middle 80% of its filled states, over all its element's atoms, and its marks are the means around their 10% and 90% points. Its count includes its share of the bonds, so a formally empty shell has one too.", "Energies are from the valence-band top, and states are counted down to −12 eV, or −17 for Rb 4p, La 5d, Si 3p and S 3p. A shell may have gaps between its marks, so its centre is a mean and needn't be a level. Weight in a distant band can pull a mark far out, and the centre too.", "The shares of the highest filled and the lowest empty state are means over any states that are degenerate with them. Those within 0.3 eV can differ, since a flatter band nearby can outweigh that state.", "The rest of the states lies in shells that aren't named, such as most elements' outer s, or in no orbital, as between the atoms. Most metals' empty p shells aren't projected on, so their neighbours' counts and shares take in part of that weight.", "The d shell of La is wide enough to take in part of the neighbours' states, so its weight in the filled states can be too high.", "The f shell of La is empty in the free atom, so its count is mixed in from other states, and its weight in the filled states depends much on the projection.", "r²SCAN puts the empty f levels of La too low, so their share of the lowest empty states can be too high.", "These states are calculated without spin–orbit coupling, which would split Rb 4p.", "The remaining notes are on the crystal's structure and ground state.", "The gap in r²SCAN+rVV10 is typically 20 to 30% too narrow, by our tests."], "structure": {"cell": {"a": 17.106, "b": 6.624, "c": 6.523}, "sites": [["Rb", "4c", 0.216, 0.25, 0.0245], ["La", "4c", 0.4753, 0.25, 0.2117], ["Si", "4c", 0.4081, 0.25, 0.7154], ["S", "4c", 0.0292, 0.25, 0.8644], ["S", "4c", 0.3345, 0.25, 0.4583], ["S", "8d", 0.1112, 0.0021, 0.4097]], "relaxed_in": "r²SCAN+rVV10", "starting_structure": "a calculated one from the Materials Project"}, "values": {"filled_shells": {"Rb 4p": {"electrons_per_atom": 6.0, "centre_eV": -9.91, "lower_mark_eV": -10.0, "upper_mark_eV": -9.8}, "La 5d": {"electrons_per_atom": 1.7, "centre_eV": null, "lower_mark_eV": null, "upper_mark_eV": -0.8}, "La 4f": {"electrons_per_atom": 0.2, "centre_eV": -1.21, "lower_mark_eV": -5.0, "upper_mark_eV": -0.4}, "Si 3p": {"electrons_per_atom": 2.2, "centre_eV": null, "lower_mark_eV": null, "upper_mark_eV": -3.0}, "S 3p": {"electrons_per_atom": 4.8, "centre_eV": -1.8, "lower_mark_eV": -4.4, "upper_mark_eV": -0.5}}, "shares_within_0.3_eV_of_the_valence_band_top_percent": {"S 3p": 93, "La 4f": 2, "La 5d": 2, "the rest": 3}, "shares_within_0.3_eV_of_the_conduction_band_bottom_percent": {"La 5d": 56, "La 4f": 21, "S 3p": 8, "Si 3p": 2, "the rest": 13}, "shares_of_the_highest_filled_state_percent": {"S 3p": 94, "La 5d": 2, "La 4f": 1, "the rest": 3}, "shares_of_the_lowest_empty_state_percent": {"La 5d": 70, "S 3p": 10, "Si 3p": 2, "La 4f": 2, "the rest": 16}}, "ground_state": {"method": "r²SCAN+rVV10", "program": "our DFT code", "energy_above_hull_meV_per_atom": 0, "magnetic_order": "none"}, "notes_on_the_results": {"notes": ["Part of La 5d lies far down, among the s bands, which pull its lower mark down to −11.7 eV, and can pull its centre too, which comes out at −3.05 eV, so neither is given as a value.", "Part of Si 3p lies far down, among the s bands, which pull its lower mark down to −12.0 eV, and can pull its centre too, which comes out at −6.50 eV, so neither is given as a value.", "The highest energy at which Rb 4p holds most of the states is −9.81 eV, and the next band begins 3.40 eV above that."]}, "run_times": {"this_property": ["Our DFT code, r²SCAN+rVV10 single point with density of states (28 atoms, 48 k-points, 324-point k-mesh for the density of states): 71 s on 16 vCPUs (AMD EPYC)."]}}